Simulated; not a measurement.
{"formula": "ScFe22B6", "space_group": "Fm-3m", "property": "Bader charges", "method": {"name": "r²SCAN, with Bader's analysis of the density", "program": "our DFT code", "known_error": "In our tests on over 100 crystals, our DFT code's and VASP's mean charges of an element differed by 0.01 e in the median, and by about 0.3 e at most, in perchlorates, where our DFT code's match a calculation with all the electrons."}, "notes": ["Sites are numbered by element in the order of the structure's list, and are given only where an element's atoms differ by 0.05 e or more.", "A Bader charge is not an oxidation state: in a salt it's usually smaller, and in an alloy it also counts how the atoms share the space.", "Our own script averages the atoms' charges, and gives any maximum of the density on a bond between two like atoms of a non-metal or metalloid to those atoms.", "Electrons between the atoms, as in an electride, count as an atom's unless the density has a maximum there.", "The remaining notes are on the crystal's structure and ground state.", "r²SCAN puts the magnetic metals Cr, Fe and Co too low in energy beside many of their compounds, so one that has been made can seem unstable, most of all where that element is among its competing phases.", "r²SCAN can give a metal moments that are too large, or that the real one lacks, and can choose the wrong order."], "values": {"mean_charges_e": {"Sc": 1.44, "Fe": 0.2, "B": -0.97}, "charges_of_unlike_sites_e": {"Fe1": 0.33, "Fe2": 0.25, "Fe3": 0.14}, "mean_basin_volumes_Å3": {"Sc": 9.2, "Fe": 11.1, "B": 9.1}}, "structure": {"cell": {"a": 10.726}, "sites": [["Sc", "4a", 0, 0, 0], ["Fe", "8c", 0.25, 0.25, 0.25], ["Fe", "32f", 0.3839, 0.3839, 0.3839], ["Fe", "48h", 0, 0.1749, 0.1749], ["B", "24e", 0.2707, 0, 0]], "relaxed_in": "r²SCAN", "starting_structure": "a calculated one from the Alexandria database"}, "ground_state": {"method": "r²SCAN", "program": "our DFT code", "energy_above_hull_meV_per_atom": 65, "magnetic_order": "ferromagnetic"}, "run_times": {"this_property": ["Our DFT code, r²SCAN single point with Bader charges (29 atoms, 7×7×7 k-mesh, spin-polarised): 1.7 min on 16 vCPUs (Intel Xeon)."]}}